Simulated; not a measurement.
{"formula": "CaVGe3", "space_group": "P6_3/mmc", "property": "Bader charges", "method": {"name": "r²SCAN, with Bader's analysis of the density", "program": "our DFT code", "known_error": "In our tests on over 100 crystals, our DFT code's and VASP's mean charges of an element differed by 0.01 e in the median, and by about 0.3 e at most, in perchlorates, where our DFT code's match a calculation with all the electrons."}, "notes": ["A Bader charge is not an oxidation state: in a salt it's usually smaller, and in an alloy it also counts how the atoms share the space.", "Our own script averages the atoms' charges, and gives any maximum of the density on a bond between two like atoms of a non-metal or metalloid to those atoms.", "Electrons between the atoms, as in an electride, count as an atom's unless the density has a maximum there."], "caution": "The crystal's structure or ground state is in some doubt; see the notes after the results.", "values": {"mean_charges_e": {"Ca": 1.38, "V": 0.88, "Ge": -0.76}, "mean_basin_volumes_Å3": {"Ca": 13.3, "V": 11.4, "Ge": 22.8}}, "structure": {"cell": {"a": 6.152, "c": 5.693}, "sites": [["Ca", "2c", "1/3", "2/3", 0.25], ["V", "2a", 0, 0, 0], ["Ge", "6h", 0.8047, 0.6094, 0.25]], "relaxed_in": "r²SCAN", "starting_structure": "a calculated one from the Alexandria database"}, "ground_state": {"method": "r²SCAN", "program": "our DFT code", "energy_above_hull_meV_per_atom": 69, "magnetic_order": "antiferromagnetic", "kind_of_order_is_decided_in_this_method": false}, "notes_on_the_results": {"notes": ["The remaining notes are on the crystal's structure and ground state.", "The magnetic order is undecided, since the lowest states are too close to rank with confidence. Only some starts reach its moments, and DFT often gives such a metal moments that the real one lacks, so this one's may not be real."]}, "run_times": {"this_property": ["Our DFT code, r²SCAN single point with Bader charges (20 atoms, 288 k-points, spin-polarised): 1.8 min on 16 vCPUs (AMD EPYC)."]}}